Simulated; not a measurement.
{"formula": "Sr2Bi2O5", "space_group": "P2_1/c", "property": "elastic stiffness", "method": {"name": "r²SCAN, from the stresses under strains of about 1% with the atoms relaxed, at 0 K", "program": "dft", "known_error": "In our tests of r²SCAN on semiconductors and insulators without moments, the bulk modulus was typically 6% from the measured one (167 crystals), and the shear modulus 4%, mostly too high (57)."}, "notes": ["The constants are the independent ones, in Voigt's notation, with x along a and y in the plane of a and b.", "The first three moduli are a polycrystal's, as Hill's means of Reuss's and Voigt's bounds, and they give the sound speeds and the Debye temperature. The hydrostatic bulk modulus is a single crystal's, in the limit of zero pressure. The minimum conductivity is Cahill's estimate of what vibrations alone would carry in the same solid fully disordered, at high temperature, and isn't the crystal's.", "An elastically stable crystal can still have unstable vibrations.", "The values leave out spin–orbit coupling.", "The remaining notes are on the crystal's structure and ground state.", "With spin–orbit coupling a gap in r²SCAN is usually too narrow, so it needn't be nearer the real one than the gap without."], "caution": "The crystal's structure or ground state is in some doubt; see the notes after the results.", "structure": {"cell": {"a": 7.175, "b": 7.034, "c": 6.306, "beta": 103.94}, "sites": [["Sr", "4e", 0.3773, 0.0754, 0.2117], ["Bi", "4e", 0.1217, 0.6197, 0.2318], ["O", "2a", 0, 0, 0], ["O", "4e", 0.3064, 0.7007, 0.9542], ["O", "4e", 0.3214, 0.097, 0.7995]], "relaxed_in": "r²SCAN", "starting_structure": "a guess, made by putting other elements into another crystal's structure, and relaxing or resizing it with learned potentials"}, "values": {"bulk_modulus_GPa": 58.3, "shear_modulus_GPa": 31.1, "young_modulus_GPa": 79.2, "poisson_ratio": 0.27, "elastically_stable": true, "elastic_constants_GPa": {"C11": 109, "C12": 49.3, "C13": 18.3, "C22": 128, "C23": 53.7, "C33": 93.8, "C44": 38.7, "C55": 26.4, "C66": 30.8, "C15": -20.9, "C25": -15.0, "C35": -4.1, "C46": -8.4}, "density_g_per_cm3": 7.24, "hydrostatic_bulk_modulus_GPa": 52.9, "bulk_modulus_bounds_GPa": [52.9, 63.7], "shear_modulus_bounds_GPa": [29.1, 33.2], "universal_anisotropy_index": 0.91, "bulk_over_shear_modulus": 1.87, "young_moduli_along_x_y_z_GPa": [81.2, 81.4, 71.0], "linear_compressibilities_along_x_y_z_per_TPa": [8.55, 2.2, 8.14], "longitudinal_sound_speed_km_per_s": 3.71, "transverse_sound_speed_km_per_s": 2.07, "mean_sound_speed_km_per_s": 2.31, "debye_temperature_K": 266, "minimum_lattice_thermal_conductivity_W_per_m_K": 0.66}, "measured": ["Measured on Sr2Bi2O5 (phase not stated): density 6.628 g/cm³ (from XRD lattice parameters)."], "ground_state": {"method": "r²SCAN", "program": "dft", "energy_above_hull_meV_per_atom": 16, "magnetic_order": "none"}, "notes_on_the_results": {"notes": ["The remaining notes are on the crystal's structure and ground state.", "The crystal lies 16 meV per atom above another structure of this formula, one from the Materials Project in space group Pnma.", "Without spin–orbit coupling, a wide gap in r²SCAN of an oxide of Bi is typically within about 10% of the measured edge of absorption."]}, "run_times": {"this_property": ["r²SCAN relaxation in a fixed cell for the elastic constants, 9 runs (18 atoms, 60 k-points): from 9 s (1 step) to 25 s (6 steps) on 16 vCPUs (AMD EPYC), summing to 3.0 min."]}}